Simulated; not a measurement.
{"formula": "Zr4MnN2", "space_group": "Cmcm", "property": "Bader charges", "method": {"name": "r²SCAN, with Bader's analysis of the density", "program": "our DFT code", "known_error": "In our tests on over 100 crystals, our DFT code's and VASP's mean charges of an element differed by 0.01 e in the median, and by about 0.3 e at most, in perchlorates, where our DFT code's match a calculation with all the electrons."}, "notes": ["Sites are numbered by element in the order of the structure's list, and are given only where an element's atoms differ by 0.05 e or more.", "A Bader charge is not an oxidation state: in a salt it's usually smaller, and in an alloy it also counts how the atoms share the space.", "Our own script averages the atoms' charges, and gives any maximum of the density on a bond between two like atoms of a non-metal or metalloid to those atoms.", "Electrons between the atoms, as in an electride, count as an atom's unless the density has a maximum there.", "The remaining notes are on the crystal's structure and ground state.", "r²SCAN can give a metal moments that are too large, or that the real one lacks, and can choose the wrong order."], "structure": {"cell": {"a": 3.319, "b": 11.178, "c": 11.697}, "sites": [["Zr", "4a", 0, 0, 0], ["Zr", "4c", 0, 0.4253, 0.25], ["Zr", "8f", 0, 0.2652, 0.6091], ["Mn", "4c", 0, 0.1078, 0.25], ["N", "8f", 0, 0.3659, 0.0586]], "relaxed_in": "r²SCAN", "starting_structure": "a calculated one from the Alexandria database"}, "values": {"mean_charges_e": {"Zr": 1.39, "Mn": -1.71, "N": -1.93}, "charges_of_unlike_sites_e": {"Zr1": 1.68, "Zr2": 0.97, "Zr3": 1.46}, "mean_basin_volumes_Å3": {"Zr": 14.9, "Mn": 23.1, "N": 12.9}}, "ground_state": {"method": "r²SCAN", "program": "our DFT code", "energy_above_hull_meV_per_atom": 61, "magnetic_order": "antiferromagnetic"}, "run_times": {"this_property": ["Our DFT code, r²SCAN single point with Bader charges (14 atoms, 450 k-points, spin-polarised): 73 s on 16 vCPUs (AMD EPYC)."]}}